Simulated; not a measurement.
{"material": "Hf₂Cu on CdS(0001)", "family": "metallic compounds on III–V and II–VI semiconductors", "design": {"semiconductor": "CdS", "face": "(0001)", "contact": "Hf2Cu"}, "name": "Hf₂Cu on CdS(0001)", "semiconductor": "CdS", "semiconductor_face": "(0001)", "contact": "Hf2Cu", "contact_structure": "relaxed from COD 1524980", "contact_space_group": "I4/mmm", "spin": "none, so any magnetic order is left out", "terminating_element": null, "segregated_element": null, "method": "Periodic cells of alternating semiconductor and contact, each with two interfaces and its own orientation of the contact, which takes the strain. The learned potential PET-MAD chose each cell's endings and arrangement. Our DFT code then relaxed all but the semiconductor's middle in r²SCAN (PAW, 480 eV). A barrier joins r²SCAN's Fermi level to the bulk's HSE06 band edges through the electrostatic potential in that middle, with spin–orbit coupling in the valence edge. It is the named face's, and the interface energy is the mean of that face's and the opposite one's. The interface energy is against the bulk semiconductor and the strained contact, whose strain energy is the learned potential's, at the chemical potentials given, and against the pure element for any added atoms. A relaxation has settled once its forces are under 0.12 eV/Å and the next step promises under 0.03 eV, or once they are under 0.35 eV/Å and two steps have gained under 0.03 eV.", "check_against_measurements": {"summary": "This method failed its comparison with measurements on such contacts. Against 47 published barriers of cleanly laid contacts on III–V crystals, nearly all pure metals and two on an antimony-covered face, it was 0.30 eV off (root mean square), and 0.19 eV too low on average. The difference between two contacts on one crystal was 0.22 eV off, which is worse than the 0.17 eV of predicting none, though the difference between two semiconductors under one metal did beat that. These compounds, the ordered alloys and interface energies are unchecked. So these values are this method's, and aren't known to be a real contact's.", "properties": {}}, "notes": ["on this polar face the barrier is rough, as the potential's slope in the semiconductor's middle is followed in a straight line to the face", "every interface is clean and at 0 K; the search lets the outer 3 to 4 Å of each crystal mix, which for a reactive metal can take up most or all of the contact, as that may be only 11 Å thick", "the search is short and can miss the lowest arrangement, and the barriers have no image lowering or band bending", "the k-mesh is shifted to leave out the zone's centre, so states at a band's very edge aren't sampled; a negative barrier means that the Fermi level lies in the band, and its size is rough", "VASP supplied the band edges' small steps from the k-mesh to the true extrema, and the spin–orbit shift", "the search could add or remove outer atoms, so the element that meets the contact needn't be the one that usually ends this face", "the comparison with measurements above has no II–VI crystal; in a separate one, electron barriers on ZnS, ZnTe and CdTe were nearly 0.4 eV too low"], "caution": "Some of these results are doubtful; see the notes after them.", "electron_barrier_eV": -0.03, "hole_barrier_eV": 2.2, "hse06_band_gap_eV": 2.16, "interface_energy_J_per_m2": -0.78, "values_are": "means over the cells", "cells_without_a_result": 0, "barrier_standard_error_eV": 0.15, "barrier_standard_error_is": "from these cells' scatter", "chemical_potentials_against_the_elements_eV": {"Cd": -0.81, "S": -0.81, "Hf": -0.12, "Cu": -0.23}, "cells": [{"contact_face": "(001)", "contact_strains_percent": [2.9, -6.6], "area_angstrom2": 105.4, "formula": "Cd49Cu22Hf65S60", "electron_barrier_eV": -0.16, "hole_barrier_eV": 2.33, "interface_energy_J_per_m2": -0.88, "rough_electron_barrier_at_the_opposite_face_eV": 0.16, "k_mesh": [4, 2, 1], "largest_force_eV_per_angstrom": 0.081, "relaxation_settled": true, "thickest_mixed_layer_angstrom": 2.2, "contact_atoms": 87, "contact_atoms_over_3.6_angstrom_from_the_semiconductors": 52, "structure_from_the_learned_potential": {"lattice_angstrom": [[0.0, 7.223, 0.0], [-14.596, -3.612, 0.0], [5.229, 3.395, 40.862]], "species": ["Hf", "Hf", "Hf", "Hf", "Hf", "Hf", "Hf", "Hf", "Hf", "Hf", "Hf", "S", "Hf", "Hf", "Hf", "S", "Hf", "Hf", "Hf", "Hf", "Hf", "S", "Hf", "Hf", "S", "Hf", "S", "S", "S", "S", "S", "Cd", "Cd", "Cd", "Cd", "Cd", "Cd", "Cd", "S", "S", "S", "S", "S", "S", "S", "Cd", "Cd", "Cd", "Cd", "Cd", "Cd", "Cd", "S", "S", "S", "S", "S", "S", "S", "Cd", "Cd", "Cd", "Cd", "Cd", "Cd", "Cd", "S", "S", "S", "S", "S", "S", "S", "Cd", "Cd", "Cd", "Cd", "Cd", "Cd", "Cd", "S", "S", "S", "S", "S", "S", "S", "Cd", "Cd", "Cd", "Cd", "Cd", "Cd", "Cd", "S", "S", "S", "S", "S", "S", "S", "Cd", "Cd", "Cd", "Cd", "Cd", "Cd", "Cd", "S", "S", "S", "S", "S", "S", "S", "Cd", "Cd", "Cd", "Cd", "Cd", "Cd", "Cd", "S", "S", "S", "S", "S", "S", "S", "S", "S", "Hf", "Hf", "Hf", "Hf", "Hf", "Hf", "Hf", "Hf", "Hf", "Hf", "Hf", "Hf", "Hf", "Hf", "Hf", "Hf", "Hf", "Hf", "Hf", "Hf", "Hf", "Cu", "Cu", "Cu", "Cu", "Cu", "Cu", "Cu", "Cu", "Cu", "Cu", "Cu", "Hf", "Hf", "Hf", "Hf", "Hf", "Hf", "Hf", "Hf", "Hf", "Hf", "Hf", "Hf", "Hf", "Hf", "Hf", "Hf", "Hf", "Hf", "Hf", "Hf", "Hf", "Hf", "Cu", "Cu", "Cu", "Cu", "Cu", "Cu", "Cu", "Cu", "Cu", "Cu", "Cu"], "cartesian_positions_angstrom": [[-12.83, 3.284, -17.02], [-7.615, -1.498, -16.95], [-10.219, 4.363, -16.998], [-0.863, 5.436, -16.868], [-14.121, -1.046, -16.706], [-3.516, 3.979, -16.554], [-6.118, 2.514, -16.702], [-11.284, 0.03, -16.624], [-2.303, 1.138, -16.578], [-8.778, 1.373, -16.635], [-4.945, -0.338, -16.569], [-8.118, 3.636, -15.675], [-13.256, 1.332, -14.804], [-0.009, 0.352, -14.641], [-5.822, 4.664, -14.598], [-11.629, 3.501, -14.669], [-2.743, 6.069, -14.528], [-1.137, 3.272, -14.305], [-7.296, 0.014, -14.371], [-12.452, -1.292, -14.18], [-4.656, 1.868, -14.163], [-2.262, 1.142, -13.923], [-9.466, -2.182, -14.11], [-10.379, 1.095, -13.763], [-4.95, -0.473, -13.466], [-7.73, 2.586, -13.47], [-3.515, 3.982, -13.473], [-0.519, 5.509, -13.051], [-7.475, 5.072, -12.61], [-14.242, -1.666, -12.461], [-10.705, -1.1, -12.266], [-12.47, 0.938, -11.562], [-8.182, 0.493, -11.395], [-10.142, 3.001, -11.409], [-5.792, 2.693, -11.273], [-2.073, 2.87, -11.222], [-3.788, 0.579, -11.124], [-1.03, 0.046, -11.054], [-12.544, 0.081, -9.087], [-8.371, 0.006, -8.938], [-10.383, 3.642, -8.95], [-6.217, 3.584, -8.918], [-2.057, 3.654, -8.87], [-14.539, 3.612, -8.793], [-4.252, -0.037, -8.741], [-10.509, -1.154, -8.102], [-14.529, -1.163, -8.042], [-6.358, -1.255, -8.032], [-12.419, 2.391, -8.03], [-8.321, 2.416, -8.033], [-2.074, 6.074, -8.003], [-4.145, 2.42, -7.99], [-14.596, -1.204, -5.5], [-10.426, -1.204, -5.5], [-12.511, 2.408, -5.5], [-6.256, -1.204, -5.5], [-8.341, 2.408, -5.5], [-2.085, 6.019, -5.5], [-4.17, 2.408, -5.5], [-12.511, 0.0, -4.666], [-8.341, 0.0, -4.666], [-10.426, 3.612, -4.666], [-4.17, 0.0, -4.666], [-6.256, 3.612, -4.666], [0.0, 0.0, -4.666], [-2.085, 3.612, -4.666], [-12.511, 0.0, -2.112], [-8.341, 0.0, -2.112], [-10.426, 3.612, -2.112], [-4.17, 0.0, -2.112], [-6.256, 3.612, -2.112], [0.0, 0.0, -2.112], [-2.085, 3.612, -2.112], [-14.596, -1.204, -1.277], [-10.426, -1.204, -1.277], [-12.511, 2.408, -1.277], [-6.256, -1.204, -1.277], [-8.341, 2.408, -1.277], [-2.085, 6.019, -1.277], [-4.17, 2.408, -1.277], [-14.596, -1.204, 1.277], [-10.426, -1.204, 1.277], [-12.511, 2.408, 1.277], [-6.256, -1.204, 1.277], [-8.341, 2.408, 1.277], [-2.085, 6.019, 1.277], [-4.17, 2.408, 1.277], [-12.511, 0.0, 2.112], [-8.341, 0.0, 2.112], [-10.426, 3.612, 2.112], [-4.17, 0.0, 2.112], [-6.256, 3.612, 2.112], [0.0, 0.0, 2.112], [-2.085, 3.612, 2.112], [-12.511, 0.0, 4.666], [-8.341, 0.0, 4.666], [-10.426, 3.612, 4.666], [-4.17, 0.0, 4.666], [-6.256, 3.612, 4.666], [0.0, 0.0, 4.666], [-2.085, 3.612, 4.666], [-14.596, -1.204, 5.5], [-10.426, -1.204, 5.5], [-12.511, 2.408, 5.5], [-6.256, -1.204, 5.5], [-8.341, 2.408, 5.5], [-2.085, 6.019, 5.5], [-4.17, 2.408, 5.5], [-6.249, -1.444, 7.942], [-8.359, 2.365, 8.067], [-14.562, -1.118, 8.069], [-2.179, 6.102, 8.117], [-4.127, 2.336, 8.103], [-12.611, 2.415, 8.106], [-10.339, -1.196, 8.134], [-4.368, -0.061, 8.932], [-8.173, -0.039, 8.798], [-10.468, 3.583, 8.769], [-12.443, -0.007, 8.87], [-2.09, 3.669, 8.792], [-0.096, 0.091, 8.86], [-6.236, 3.45, 8.896], [-6.364, 0.248, 10.737], [-10.498, 3.123, 11.361], [-0.437, 0.971, 11.435], [-12.115, -1.122, 11.577], [-2.037, 3.996, 11.401], [-6.246, 3.733, 11.514], [-13.585, 1.729, 11.624], [-3.466, -0.275, 12.043], [-9.152, 0.137, 12.032], [-8.275, 2.466, 12.747], [-5.299, 1.488, 12.653], [-7.15, -1.275, 12.723], [-1.188, 6.09, 12.696], [-14.348, -0.433, 12.641], [-12.835, 3.897, 12.658], [-11.366, 1.053, 12.686], [-4.176, 4.576, 12.875], [-10.035, -2.104, 12.872], [-2.464, 1.943, 12.875], [-13.57, 1.739, 14.743], [-3.181, -0.279, 14.81], [-9.403, 0.156, 14.8], [-12.208, -1.159, 14.746], [-0.357, 1.034, 14.85], [-8.223, 4.339, 15.116], [-1.652, 4.064, 15.039], [-10.873, 3.048, 15.033], [-6.819, 1.373, 15.172], [-4.249, 2.723, 15.171], [-5.663, 5.607, 15.324], [-10.309, -1.827, 16.568], [-8.917, 2.102, 16.784], [-7.749, -0.636, 16.818], [-12.943, 3.999, 16.559], [-11.52, 0.784, 16.582], [-1.039, 6.256, 16.62], [-14.126, -0.512, 16.576], [-3.535, 4.964, 16.859], [-2.241, 1.666, 16.664], [-6.298, 3.466, 16.94], [-4.825, 0.547, 16.867], [-8.354, 4.423, 18.458], [-6.942, 1.384, 18.567], [-5.633, 5.709, 18.54], [-10.95, 3.087, 18.418], [-9.65, 0.116, 18.517], [-13.536, 1.719, 18.306], [-12.231, -1.249, 18.443], [-1.537, 3.951, 18.421], [-0.241, 1.047, 18.444], [-4.206, 2.681, 18.51], [-2.878, -0.261, 18.54], [-10.274, -2.033, 20.708], [-9.003, 2.303, 20.643], [-7.644, -0.704, 20.68], [-12.87, 3.847, 20.675], [-11.644, 0.916, 20.593], [-0.831, 6.095, 20.597], [-14.206, -0.453, 20.655], [-3.543, 4.804, 20.596], [-2.21, 1.846, 20.663], [-6.301, 3.595, 20.549], [-4.921, 0.565, 20.68], [-12.33, -1.179, 22.486], [-11.005, 2.883, 22.461], [-9.777, 0.283, 22.422], [-0.233, 0.927, 22.488], [-13.521, 1.645, 22.436], [-2.824, -0.406, 22.237], [-1.595, 4.052, 22.348], [-5.513, 5.483, 22.399], [-4.338, 2.824, 22.261], [-8.033, 4.332, 22.516], [-6.949, 1.665, 22.297]]}, "structure_relaxed_in_r2scan": {"lattice_angstrom": [[0.0, 7.223, 0.0], [-14.596, -3.612, 0.0], [5.209, 3.393, 40.975]], "species": ["Hf", "Hf", "Hf", "Hf", "Hf", "Hf", "Hf", "Hf", "Hf", "Hf", "Hf", "S", "Hf", "Hf", "Hf", "S", "Hf", "Hf", "Hf", "Hf", "Hf", "S", "Hf", "Hf", "S", "Hf", "S", "S", "S", "S", "S", "Cd", "Cd", "Cd", "Cd", "Cd", "Cd", "Cd", "S", "S", "S", "S", "S", "S", "S", "Cd", "Cd", "Cd", "Cd", "Cd", "Cd", "Cd", "S", "S", "S", "S", "S", "S", "S", "Cd", "Cd", "Cd", "Cd", "Cd", "Cd", "Cd", "S", "S", "S", "S", "S", "S", "S", "Cd", "Cd", "Cd", "Cd", "Cd", "Cd", "Cd", "S", "S", "S", "S", "S", "S", "S", "Cd", "Cd", "Cd", "Cd", "Cd", "Cd", "Cd", "S", "S", "S", "S", "S", "S", "S", "Cd", "Cd", "Cd", "Cd", "Cd", "Cd", "Cd", "S", "S", "S", "S", "S", "S", "S", "Cd", "Cd", "Cd", "Cd", "Cd", "Cd", "Cd", "S", "S", "S", "S", "S", "S", "S", "S", "S", "Hf", "Hf", "Hf", "Hf", "Hf", "Hf", "Hf", "Hf", "Hf", "Hf", "Hf", "Hf", "Hf", "Hf", "Hf", "Hf", "Hf", "Hf", "Hf", "Hf", "Hf", "Cu", "Cu", "Cu", "Cu", "Cu", "Cu", "Cu", "Cu", "Cu", "Cu", "Cu", "Hf", "Hf", "Hf", "Hf", "Hf", "Hf", "Hf", "Hf", "Hf", "Hf", "Hf", "Hf", "Hf", "Hf", "Hf", "Hf", "Hf", "Hf", "Hf", "Hf", "Hf", "Hf", "Cu", "Cu", "Cu", "Cu", "Cu", "Cu", "Cu", "Cu", "Cu", "Cu", "Cu"], "cartesian_positions_angstrom": [[-12.81, 3.297, -17.047], [-7.617, -1.478, -17.002], [-10.18, 4.286, -17.045], [-0.857, 5.456, -16.919], [-14.13, -1.016, -16.744], [-3.496, 3.985, -16.506], [-6.08, 2.519, -16.762], [-11.182, -0.078, -16.598], [-2.309, 1.109, -16.619], [-8.751, 1.373, -16.619], [-4.932, -0.358, -16.646], [-8.074, 3.657, -15.696], [-13.243, 1.309, -14.86], [-0.009, 0.35, -14.687], [-5.803, 4.675, -14.61], [-11.63, 3.451, -14.733], [-2.72, 6.093, -14.49], [-1.079, 3.269, -14.258], [-7.316, -0.01, -14.389], [-12.452, -1.298, -14.199], [-4.71, 1.824, -14.173], [-2.287, 1.175, -14.026], [-9.569, -2.24, -14.138], [-10.36, 1.072, -13.748], [-4.957, -0.478, -13.37], [-7.73, 2.598, -13.479], [-3.526, 3.952, -13.661], [-0.49, 5.488, -13.09], [-7.504, 5.087, -12.688], [-14.197, -1.76, -12.46], [-10.711, -1.145, -12.238], [-12.476, 0.946, -11.605], [-8.273, 0.508, -11.416], [-10.228, 3.015, -11.451], [-5.736, 2.624, -11.282], [-2.059, 3.003, -11.275], [-3.673, 0.618, -11.16], [-1.006, -0.0, -11.076], [-12.552, 0.076, -9.08], [-8.381, 0.01, -8.926], [-10.385, 3.64, -8.947], [-6.236, 3.59, -8.929], [-2.064, 3.654, -8.824], [-14.525, 3.614, -8.768], [-4.252, -0.021, -8.738], [-10.515, -1.162, -8.128], [-14.534, -1.158, -8.058], [-6.35, -1.246, -8.057], [-12.413, 2.384, -8.044], [-8.324, 2.42, -8.048], [-2.082, 6.085, -8.024], [-4.169, 2.428, -8.009], [-14.596, -1.204, -5.5], [-10.426, -1.204, -5.5], [-12.511, 2.408, -5.5], [-6.256, -1.204, -5.5], [-8.341, 2.408, -5.5], [-2.085, 6.019, -5.5], [-4.17, 2.408, -5.5], [-12.511, 0.0, -4.666], [-8.341, 0.0, -4.666], [-10.426, 3.612, -4.666], [-4.17, 0.0, -4.666], [-6.256, 3.612, -4.666], [0.0, 0.0, -4.666], [-2.085, 3.612, -4.666], [-12.511, 0.0, -2.112], [-8.341, 0.0, -2.112], [-10.426, 3.612, -2.112], [-4.17, 0.0, -2.112], [-6.256, 3.612, -2.112], [0.0, 0.0, -2.112], [-2.085, 3.612, -2.112], [-14.596, -1.204, -1.277], [-10.426, -1.204, -1.277], [-12.511, 2.408, -1.277], [-6.256, -1.204, -1.277], [-8.341, 2.408, -1.277], [-2.085, 6.019, -1.277], [-4.17, 2.408, -1.277], [-14.596, -1.204, 1.277], [-10.426, -1.204, 1.277], [-12.511, 2.408, 1.277], [-6.256, -1.204, 1.277], [-8.341, 2.408, 1.277], [-2.085, 6.019, 1.277], [-4.17, 2.408, 1.277], [-12.511, 0.0, 2.112], [-8.341, 0.0, 2.112], [-10.426, 3.612, 2.112], [-4.17, 0.0, 2.112], [-6.256, 3.612, 2.112], [0.0, 0.0, 2.112], [-2.085, 3.612, 2.112], [-12.511, 0.0, 4.666], [-8.341, 0.0, 4.666], [-10.426, 3.612, 4.666], [-4.17, 0.0, 4.666], [-6.256, 3.612, 4.666], [0.0, 0.0, 4.666], [-2.085, 3.612, 4.666], [-14.596, -1.204, 5.5], [-10.426, -1.204, 5.5], [-12.511, 2.408, 5.5], [-6.256, -1.204, 5.5], [-8.341, 2.408, 5.5], [-2.085, 6.019, 5.5], [-4.17, 2.408, 5.5], [-6.247, -1.498, 7.921], [-8.369, 2.329, 8.056], [-14.571, -1.125, 8.028], [-2.17, 6.09, 8.097], [-4.126, 2.302, 8.091], [-12.609, 2.377, 8.091], [-10.304, -1.227, 8.088], [-4.359, -0.116, 8.952], [-8.147, -0.073, 8.836], [-10.472, 3.561, 8.793], [-12.429, -0.064, 8.888], [-2.094, 3.651, 8.802], [-0.079, 0.086, 8.873], [-6.242, 3.41, 8.933], [-6.3, 0.196, 10.703], [-10.516, 3.118, 11.356], [-0.439, 0.986, 11.362], [-12.117, -1.098, 11.367], [-2.035, 4.013, 11.382], [-6.262, 3.7, 11.529], [-13.582, 1.755, 11.69], [-3.473, -0.25, 12.092], [-9.12, 0.169, 12.076], [-8.331, 2.512, 12.798], [-5.336, 1.485, 12.675], [-7.132, -1.296, 12.706], [-1.178, 6.126, 12.711], [-14.292, -0.448, 12.707], [-12.85, 3.955, 12.706], [-11.384, 1.006, 12.7], [-4.172, 4.605, 12.878], [-10.053, -2.066, 12.826], [-2.454, 1.965, 12.851], [-13.559, 1.755, 14.745], [-3.226, -0.255, 14.795], [-9.35, 0.156, 14.793], [-12.167, -1.168, 14.886], [-0.378, 1.054, 14.91], [-8.21, 4.387, 15.096], [-1.673, 4.085, 15.056], [-10.819, 3.049, 15.038], [-6.806, 1.424, 15.223], [-4.261, 2.733, 15.168], [-5.705, 5.635, 15.352], [-10.256, -1.799, 16.652], [-8.92, 2.105, 16.831], [-7.744, -0.611, 16.878], [-12.939, 3.969, 16.559], [-11.463, 0.828, 16.612], [-1.055, 6.269, 16.632], [-14.15, -0.497, 16.594], [-3.561, 4.986, 16.885], [-2.266, 1.68, 16.702], [-6.278, 3.504, 16.974], [-4.822, 0.564, 16.9], [-8.326, 4.429, 18.503], [-6.942, 1.404, 18.622], [-5.621, 5.728, 18.594], [-10.941, 3.106, 18.493], [-9.642, 0.15, 18.582], [-13.535, 1.718, 18.359], [-12.231, -1.227, 18.506], [-1.566, 3.965, 18.478], [-0.24, 1.056, 18.483], [-4.238, 2.694, 18.577], [-2.895, -0.253, 18.578], [-10.253, -2.025, 20.726], [-8.978, 2.315, 20.699], [-7.63, -0.691, 20.727], [-12.877, 3.867, 20.693], [-11.625, 0.936, 20.638], [-0.856, 6.112, 20.597], [-14.221, -0.415, 20.675], [-3.558, 4.826, 20.639], [-2.213, 1.841, 20.69], [-6.306, 3.618, 20.595], [-4.931, 0.57, 20.73], [-12.334, -1.199, 22.492], [-11.029, 2.894, 22.537], [-9.773, 0.311, 22.508], [-0.191, 0.928, 22.559], [-13.53, 1.694, 22.468], [-2.799, -0.403, 22.287], [-1.605, 4.075, 22.385], [-5.519, 5.402, 22.509], [-4.337, 2.866, 22.323], [-7.976, 4.315, 22.653], [-6.947, 1.703, 22.402]]}}, {"contact_face": "(101)", "contact_strains_percent": [1.0, -4.9], "area_angstrom2": 105.4, "formula": "Cd49Cu24Hf60S59", "electron_barrier_eV": -0.21, "hole_barrier_eV": 2.37, "interface_energy_J_per_m2": -0.79, "rough_electron_barrier_at_the_opposite_face_eV": 0.19, "k_mesh": [4, 2, 1], "largest_force_eV_per_angstrom": 0.112, "relaxation_settled": true, "thickest_mixed_layer_angstrom": 0.0, "contact_atoms": 84, "contact_atoms_over_3.6_angstrom_from_the_semiconductors": 51, "structure_from_the_learned_potential": {"lattice_angstrom": [[0.0, 7.223, 0.0], [-14.596, -3.612, 0.0], [1.858, 0.495, 39.661]], "species": ["Hf", "Hf", "Hf", "Hf", "Hf", "Hf", "Cu", "Cu", "Cu", "Cu", "Cu", "Cu", "Hf", "Hf", "Hf", "Hf", "Hf", "Hf", "Hf", "Hf", "Hf", "Hf", "Hf", "Hf", "S", "S", "S", "S", "S", "S", "S", "S", "Cd", "Cd", "Cd", "Cd", "Cd", "Cd", "Cd", "S", "S", "S", "S", "S", "S", "S", "Cd", "Cd", "Cd", "Cd", "Cd", "Cd", "Cd", "S", "S", "S", "S", "S", "S", "S", "Cd", "Cd", "Cd", "Cd", "Cd", "Cd", "Cd", "S", "S", "S", "S", "S", "S", "S", "Cd", "Cd", "Cd", "Cd", "Cd", "Cd", "Cd", "S", "S", "S", "S", "S", "S", "S", "Cd", "Cd", "Cd", "Cd", "Cd", "Cd", "Cd", "S", "S", "S", "S", "S", "S", "S", "Cd", "Cd", "Cd", "Cd", "Cd", "Cd", "Cd", "S", "S", "S", "S", "S", "S", "S", "Cd", "Cd", "Cd", "Cd", "Cd", "Cd", "Cd", "S", "S", "S", "S", "S", "S", "S", "S", "S", "Hf", "Hf", "Hf", "Hf", "Hf", "Hf", "Hf", "Hf", "Hf", "Hf", "Hf", "Hf", "Cu", "Cu", "Cu", "Cu", "Cu", "Cu", "Hf", "Hf", "Hf", "Hf", "Hf", "Hf", "Hf", "Hf", "Hf", "Hf", "Hf", "Hf", "Cu", "Cu", "Cu", "Cu", "Cu", "Cu", "Hf", "Hf", "Hf", "Hf", "Hf", "Hf", "Hf", "Hf", "Hf", "Hf", "Hf", "Hf", "Cu", "Cu", "Cu", "Cu", "Cu", "Cu", "Hf", "Hf", "Hf", "Hf", "Hf", "Hf"], "cartesian_positions_angstrom": [[-1.882, 6.351, -16.954], [-4.347, 4.502, -16.938], [-6.767, 2.662, -16.902], [-13.977, -2.677, -16.86], [-9.202, 0.899, -16.862], [-11.6, -0.853, -16.856], [-13.975, 2.01, -16.129], [-9.026, -1.656, -16.15], [-4.192, 1.95, -16.066], [-11.4, 3.793, -16.017], [-6.582, 0.114, -16.08], [-1.803, 3.853, -16.088], [-1.56, 1.323, -14.891], [-6.537, 4.803, -14.842], [-13.78, -0.407, -14.802], [-4.052, -0.572, -14.88], [-8.97, 3.077, -14.826], [-11.416, 1.404, -14.737], [-11.023, -1.707, -13.954], [-8.604, 0.096, -13.891], [-13.361, -3.261, -13.828], [-1.141, 5.755, -13.901], [-3.705, 3.893, -13.893], [-6.138, 1.999, -13.857], [-3.712, 1.494, -13.599], [-6.187, -0.433, -13.42], [-1.291, 3.341, -13.365], [-8.658, 4.966, -13.142], [-13.409, 1.574, -13.053], [-10.678, 0.3, -12.512], [-8.238, 2.125, -12.486], [-3.171, 5.814, -12.379], [-12.91, -1.075, -11.565], [-11.097, 3.572, -11.591], [-0.754, 0.557, -11.544], [-5.764, 3.891, -11.569], [-4.011, 0.701, -10.934], [-2.334, 2.926, -10.908], [-6.766, 0.765, -10.758], [-12.55, -0.091, -9.135], [-10.481, 3.557, -9.071], [-14.556, 3.635, -9.042], [-6.275, 3.676, -9.048], [-8.328, 0.022, -8.922], [-2.04, 3.711, -8.605], [-4.145, 0.023, -8.522], [-10.5, -1.253, -8.116], [-12.536, 2.316, -8.104], [-8.405, 2.435, -8.06], [-14.517, -1.25, -8.015], [-1.944, 6.16, -7.991], [-6.315, -1.226, -7.992], [-4.234, 2.534, -7.984], [-14.596, -1.204, -5.5], [-10.426, -1.204, -5.5], [-12.511, 2.408, -5.5], [-6.256, -1.204, -5.5], [-8.341, 2.408, -5.5], [-2.085, 6.019, -5.5], [-4.17, 2.408, -5.5], [-12.511, 0.0, -4.666], [-8.341, 0.0, -4.666], [-10.426, 3.612, -4.666], [-4.17, 0.0, -4.666], [-6.256, 3.612, -4.666], [0.0, 0.0, -4.666], [-2.085, 3.612, -4.666], [-12.511, 0.0, -2.112], [-8.341, 0.0, -2.112], [-10.426, 3.612, -2.112], [-4.17, 0.0, -2.112], [-6.256, 3.612, -2.112], [0.0, 0.0, -2.112], [-2.085, 3.612, -2.112], [-14.596, -1.204, -1.277], [-10.426, -1.204, -1.277], [-12.511, 2.408, -1.277], [-6.256, -1.204, -1.277], [-8.341, 2.408, -1.277], [-2.085, 6.019, -1.277], [-4.17, 2.408, -1.277], [-14.596, -1.204, 1.277], [-10.426, -1.204, 1.277], [-12.511, 2.408, 1.277], [-6.256, -1.204, 1.277], [-8.341, 2.408, 1.277], [-2.085, 6.019, 1.277], [-4.17, 2.408, 1.277], [-12.511, 0.0, 2.112], [-8.341, 0.0, 2.112], [-10.426, 3.612, 2.112], [-4.17, 0.0, 2.112], [-6.256, 3.612, 2.112], [0.0, 0.0, 2.112], [-2.085, 3.612, 2.112], [-12.511, 0.0, 4.666], [-8.341, 0.0, 4.666], [-10.426, 3.612, 4.666], [-4.17, 0.0, 4.666], [-6.256, 3.612, 4.666], [0.0, 0.0, 4.666], [-2.085, 3.612, 4.666], [-14.596, -1.204, 5.5], [-10.426, -1.204, 5.5], [-12.511, 2.408, 5.5], [-6.256, -1.204, 5.5], [-8.341, 2.408, 5.5], [-2.085, 6.019, 5.5], [-4.17, 2.408, 5.5], [-6.175, -1.315, 8.029], [-4.209, 2.499, 8.038], [-14.547, -1.147, 8.049], [-10.448, -1.244, 8.073], [-8.304, 2.333, 8.074], [-12.562, 2.41, 8.105], [-2.07, 6.086, 8.142], [-8.28, -0.112, 8.642], [-10.408, 3.549, 8.723], [0.008, 0.1, 8.938], [-2.052, 3.635, 8.818], [-4.183, 0.076, 8.778], [-12.503, 0.033, 9.0], [-6.294, 3.582, 9.047], [-0.05, 4.685, 11.08], [-7.935, -1.061, 11.125], [-2.506, 2.401, 11.148], [-5.092, 0.641, 11.156], [-10.401, 3.025, 11.32], [-11.695, -0.33, 11.52], [-14.253, -2.427, 11.506], [-7.08, 3.108, 11.654], [-4.45, 5.001, 11.65], [-4.614, 2.646, 12.44], [-2.087, 4.488, 12.478], [-11.911, -2.783, 12.565], [-7.138, 0.763, 12.577], [-9.638, -0.995, 12.854], [-14.259, 2.692, 12.864], [-13.778, -0.354, 13.273], [-11.434, 1.56, 13.39], [-1.666, 1.454, 13.339], [-6.598, 5.042, 13.359], [-4.184, -0.332, 13.377], [-9.011, 3.238, 13.487], [-1.781, 6.242, 14.574], [-8.959, 0.845, 14.67], [-3.992, 4.427, 14.719], [-6.408, 2.609, 14.725], [-11.483, -0.93, 14.813], [-13.695, -2.693, 14.816], [-1.391, 3.667, 15.389], [-11.176, 3.711, 15.515], [-3.853, 1.86, 15.422], [-6.334, 0.036, 15.46], [-13.565, 1.82, 15.586], [-8.706, -1.775, 15.576], [-1.156, 0.863, 16.532], [-13.329, -0.9, 16.686], [-3.609, 6.316, 16.576], [-5.995, 4.486, 16.575], [-8.429, 2.688, 16.621], [-10.868, 0.911, 16.628], [-10.731, -1.652, 17.496], [-8.293, 0.133, 17.479], [-13.134, 3.763, 17.483], [-1.027, 5.504, 17.438], [-3.36, 3.734, 17.389], [-5.828, 1.906, 17.404], [-13.078, 1.309, 18.747], [-10.636, 3.12, 18.734], [-0.933, 3.094, 18.7], [-3.356, 1.294, 18.666], [-5.792, -0.517, 18.691], [-8.2, 4.9, 18.717], [-0.558, 0.192, 19.529], [-12.715, -1.612, 19.616], [-2.995, 5.601, 19.531], [-5.411, 3.777, 19.537], [-7.851, 1.975, 19.58], [-10.286, 0.191, 19.605], [-10.18, -2.254, 20.848], [-7.776, -0.473, 20.829], [-12.618, 3.166, 20.826], [-0.506, 4.962, 20.79], [-2.937, 3.15, 20.77], [-5.366, 1.332, 20.79], [-12.486, 0.589, 21.722], [-10.049, 2.404, 21.718], [-0.315, 2.4, 21.692], [-2.749, 0.579, 21.648], [-5.181, -1.246, 21.662], [-7.603, 4.17, 21.675]]}, "structure_relaxed_in_r2scan": {"lattice_angstrom": [[0.0, 7.223, 0.0], [-14.596, -3.612, 0.0], [1.818, 0.45, 39.762]], "species": ["Hf", "Hf", "Hf", "Hf", "Hf", "Hf", "Cu", "Cu", "Cu", "Cu", "Cu", "Cu", "Hf", "Hf", "Hf", "Hf", "Hf", "Hf", "Hf", "Hf", "Hf", "Hf", "Hf", "Hf", "S", "S", "S", "S", "S", "S", "S", "S", "Cd", "Cd", "Cd", "Cd", "Cd", "Cd", "Cd", "S", "S", "S", "S", "S", "S", "S", "Cd", "Cd", "Cd", "Cd", "Cd", "Cd", "Cd", "S", "S", "S", "S", "S", "S", "S", "Cd", "Cd", "Cd", "Cd", "Cd", "Cd", "Cd", "S", "S", "S", "S", "S", "S", "S", "Cd", "Cd", "Cd", "Cd", "Cd", "Cd", "Cd", "S", "S", "S", "S", "S", "S", "S", "Cd", "Cd", "Cd", "Cd", "Cd", "Cd", "Cd", "S", "S", "S", "S", "S", "S", "S", "Cd", "Cd", "Cd", "Cd", "Cd", "Cd", "Cd", "S", "S", "S", "S", "S", "S", "S", "Cd", "Cd", "Cd", "Cd", "Cd", "Cd", "Cd", "S", "S", "S", "S", "S", "S", "S", "S", "S", "Hf", "Hf", "Hf", "Hf", "Hf", "Hf", "Hf", "Hf", "Hf", "Hf", "Hf", "Hf", "Cu", "Cu", "Cu", "Cu", "Cu", "Cu", "Hf", "Hf", "Hf", "Hf", "Hf", "Hf", "Hf", "Hf", "Hf", "Hf", "Hf", "Hf", "Cu", "Cu", "Cu", "Cu", "Cu", "Cu", "Hf", "Hf", "Hf", "Hf", "Hf", "Hf", "Hf", "Hf", "Hf", "Hf", "Hf", "Hf", "Cu", "Cu", "Cu", "Cu", "Cu", "Cu", "Hf", "Hf", "Hf", "Hf", "Hf", "Hf"], "cartesian_positions_angstrom": [[-1.877, 6.384, -17.017], [-4.32, 4.533, -17.033], [-6.762, 2.687, -16.948], [-14.012, -2.635, -16.924], [-9.22, 0.928, -16.915], [-11.622, -0.813, -16.914], [-13.902, 2.061, -16.181], [-9.063, -1.621, -16.182], [-4.206, 2.012, -16.082], [-11.435, 3.809, -16.056], [-6.644, 0.173, -16.119], [-1.767, 3.871, -16.147], [-1.613, 1.376, -14.968], [-6.557, 4.848, -14.923], [-13.798, -0.385, -14.84], [-4.112, -0.516, -14.969], [-8.987, 3.102, -14.874], [-11.43, 1.42, -14.788], [-11.039, -1.68, -13.992], [-8.6, 0.125, -13.925], [-13.415, -3.25, -13.87], [-1.147, 5.744, -13.99], [-3.696, 3.914, -13.966], [-6.139, 1.985, -13.859], [-3.718, 1.513, -13.652], [-6.196, -0.47, -13.404], [-1.278, 3.333, -13.331], [-8.671, 4.98, -13.209], [-13.41, 1.578, -13.067], [-10.689, 0.31, -12.539], [-8.256, 2.168, -12.529], [-3.17, 5.897, -12.53], [-12.936, -1.153, -11.596], [-11.09, 3.501, -11.694], [-0.728, 0.54, -11.541], [-5.52, 3.755, -11.491], [-4.001, 0.697, -10.966], [-2.355, 2.902, -10.935], [-6.746, 0.893, -10.741], [-12.547, -0.1, -9.145], [-10.47, 3.541, -9.096], [-14.542, 3.602, -8.996], [-6.283, 3.671, -8.99], [-8.347, 0.021, -8.946], [-2.025, 3.705, -8.604], [-4.162, 0.002, -8.508], [-10.508, -1.279, -8.147], [-12.516, 2.301, -8.125], [-8.415, 2.428, -8.068], [-14.521, -1.265, -8.035], [-1.955, 6.152, -8.005], [-6.337, -1.208, -8.008], [-4.213, 2.518, -8.003], [-14.596, -1.204, -5.5], [-10.426, -1.204, -5.5], [-12.511, 2.408, -5.5], [-6.256, -1.204, -5.5], [-8.341, 2.408, -5.5], [-2.085, 6.019, -5.5], [-4.17, 2.408, -5.5], [-12.511, 0.0, -4.666], [-8.341, 0.0, -4.666], [-10.426, 3.612, -4.666], [-4.17, 0.0, -4.666], [-6.256, 3.612, -4.666], [0.0, 0.0, -4.666], [-2.085, 3.612, -4.666], [-12.511, 0.0, -2.112], [-8.341, 0.0, -2.112], [-10.426, 3.612, -2.112], [-4.17, 0.0, -2.112], [-6.256, 3.612, -2.112], [0.0, 0.0, -2.112], [-2.085, 3.612, -2.112], [-14.596, -1.204, -1.277], [-10.426, -1.204, -1.277], [-12.511, 2.408, -1.277], [-6.256, -1.204, -1.277], [-8.341, 2.408, -1.277], [-2.085, 6.019, -1.277], [-4.17, 2.408, -1.277], [-14.596, -1.204, 1.277], [-10.426, -1.204, 1.277], [-12.511, 2.408, 1.277], [-6.256, -1.204, 1.277], [-8.341, 2.408, 1.277], [-2.085, 6.019, 1.277], [-4.17, 2.408, 1.277], [-12.511, 0.0, 2.112], [-8.341, 0.0, 2.112], [-10.426, 3.612, 2.112], [-4.17, 0.0, 2.112], [-6.256, 3.612, 2.112], [0.0, 0.0, 2.112], [-2.085, 3.612, 2.112], [-12.511, 0.0, 4.666], [-8.341, 0.0, 4.666], [-10.426, 3.612, 4.666], [-4.17, 0.0, 4.666], [-6.256, 3.612, 4.666], [0.0, 0.0, 4.666], [-2.085, 3.612, 4.666], [-14.596, -1.204, 5.5], [-10.426, -1.204, 5.5], [-12.511, 2.408, 5.5], [-6.256, -1.204, 5.5], [-8.341, 2.408, 5.5], [-2.085, 6.019, 5.5], [-4.17, 2.408, 5.5], [-6.177, -1.295, 8.012], [-4.201, 2.51, 8.024], [-14.518, -1.149, 8.026], [-10.45, -1.23, 8.057], [-8.306, 2.347, 8.06], [-12.556, 2.425, 8.077], [-2.053, 6.085, 8.131], [-8.29, -0.089, 8.69], [-10.41, 3.57, 8.768], [0.02, 0.101, 8.987], [-2.019, 3.628, 8.827], [-4.165, 0.076, 8.776], [-12.5, 0.064, 9.053], [-6.29, 3.593, 9.048], [-0.035, 4.719, 11.056], [-7.916, -1.036, 11.112], [-2.478, 2.396, 11.124], [-5.076, 0.643, 11.122], [-10.436, 2.947, 11.308], [-11.671, -0.365, 11.516], [-14.214, -2.433, 11.467], [-7.068, 3.118, 11.642], [-4.421, 5.007, 11.661], [-4.596, 2.644, 12.43], [-2.081, 4.487, 12.484], [-11.867, -2.784, 12.576], [-7.095, 0.786, 12.598], [-9.588, -0.982, 12.866], [-14.228, 2.714, 12.846], [-13.77, -0.336, 13.238], [-11.414, 1.521, 13.377], [-1.63, 1.466, 13.316], [-6.564, 5.038, 13.344], [-4.15, -0.324, 13.362], [-9.001, 3.251, 13.451], [-1.796, 6.258, 14.512], [-8.952, 0.885, 14.66], [-4.003, 4.449, 14.708], [-6.432, 2.633, 14.746], [-11.463, -0.958, 14.805], [-13.666, -2.694, 14.795], [-1.395, 3.688, 15.399], [-11.136, 3.678, 15.538], [-3.848, 1.875, 15.411], [-6.302, 0.036, 15.477], [-13.556, 1.835, 15.595], [-8.685, -1.776, 15.58], [-1.157, 0.893, 16.53], [-13.341, -0.879, 16.678], [-3.61, 6.335, 16.569], [-6.001, 4.498, 16.606], [-8.426, 2.687, 16.636], [-10.871, 0.9, 16.63], [-10.748, -1.662, 17.474], [-8.269, 0.118, 17.495], [-13.142, 3.778, 17.449], [-1.001, 5.521, 17.49], [-3.387, 3.732, 17.394], [-5.815, 1.911, 17.399], [-13.06, 1.308, 18.757], [-10.627, 3.1, 18.739], [-0.923, 3.087, 18.704], [-3.35, 1.29, 18.678], [-5.783, -0.521, 18.716], [-8.199, 4.884, 18.75], [-0.6, 0.201, 19.562], [-12.76, -1.615, 19.632], [-3.041, 5.606, 19.561], [-5.46, 3.778, 19.592], [-7.884, 1.971, 19.622], [-10.322, 0.183, 19.625], [-10.214, -2.259, 20.89], [-7.802, -0.486, 20.868], [-12.647, 3.158, 20.878], [-0.5, 4.961, 20.777], [-2.983, 3.134, 20.774], [-5.398, 1.311, 20.85], [-12.51, 0.583, 21.761], [-10.072, 2.386, 21.742], [-0.351, 2.39, 21.719], [-2.786, 0.565, 21.698], [-5.208, -1.263, 21.729], [-7.629, 4.151, 21.744]]}}, {"contact_face": "(001)", "contact_strains_percent": [-3.0, -6.6], "area_angstrom2": 90.4, "formula": "Cd42Cu20Hf60S51", "electron_barrier_eV": 0.27, "hole_barrier_eV": 1.89, "interface_energy_J_per_m2": -0.66, "rough_electron_barrier_at_the_opposite_face_eV": -0.27, "k_mesh": [4, 4, 1], "largest_force_eV_per_angstrom": 0.091, "relaxation_settled": true, "thickest_mixed_layer_angstrom": 0.0, "contact_atoms": 80, "contact_atoms_over_3.6_angstrom_from_the_semiconductors": 59, "structure_from_the_learned_potential": {"lattice_angstrom": [[-8.341, 0.0, 0.0], [2.085, -10.835, 0.0], [3.759, -3.553, 41.601]], "species": ["Hf", "Hf", "Hf", "Hf", "Hf", "Hf", "Hf", "Hf", "Hf", "Hf", "Hf", "Hf", "Hf", "Hf", "Hf", "Hf", "Hf", "Hf", "Hf", "Hf", "S", "S", "S", "S", "S", "S", "S", "S", "Cd", "Cd", "Cd", "Cd", "Cd", "Cd", "S", "S", "S", "S", "S", "S", "Cd", "Cd", "Cd", "Cd", "Cd", "Cd", "S", "S", "S", "S", "S", "S", "Cd", "Cd", "Cd", "Cd", "Cd", "Cd", "S", "S", "S", "S", "S", "S", "Cd", "Cd", "Cd", "Cd", "Cd", "Cd", "S", "S", "S", "S", "S", "S", "Cd", "Cd", "Cd", "Cd", "Cd", "Cd", "S", "S", "S", "S", "S", "S", "Cd", "Cd", "Cd", "Cd", "Cd", "Cd", "S", "S", "S", "S", "S", "S", "Cd", "Cd", "Cd", "Cd", "Cd", "Cd", "S", "S", "S", "S", "S", "S", "S", "Hf", "Hf", "Hf", "Hf", "Hf", "Hf", "Hf", "Hf", "Hf", "Hf", "Hf", "Hf", "Hf", "Hf", "Hf", "Hf", "Hf", "Hf", "Hf", "Hf", "Cu", "Cu", "Cu", "Cu", "Cu", "Cu", "Cu", "Cu", "Cu", "Cu", "Hf", "Hf", "Hf", "Hf", "Hf", "Hf", "Hf", "Hf", "Hf", "Hf", "Hf", "Hf", "Hf", "Hf", "Hf", "Hf", "Hf", "Hf", "Hf", "Hf", "Cu", "Cu", "Cu", "Cu", "Cu", "Cu", "Cu", "Cu", "Cu", "Cu"], "cartesian_positions_angstrom": [[-3.722, -1.75, -17.043], [0.408, -10.456, -17.01], [-3.723, -10.48, -16.999], [-5.878, -8.287, -17.032], [-5.834, -3.946, -16.914], [0.433, -1.828, -16.899], [-1.604, -3.96, -16.952], [0.467, -6.106, -16.896], [-3.779, -6.139, -16.896], [-1.603, -8.298, -16.717], [-5.844, -10.504, -14.857], [-3.662, -3.78, -14.883], [-5.861, -1.888, -14.685], [-3.996, -8.357, -14.765], [-1.787, -5.998, -14.695], [-1.56, -1.803, -14.654], [0.417, -3.943, -14.615], [-1.65, -10.644, -14.589], [0.672, -8.118, -14.477], [-5.64, -5.815, -14.425], [-1.735, -8.314, -13.839], [0.561, -10.35, -13.133], [-4.035, -10.73, -13.03], [0.217, -5.993, -13.028], [-3.712, -1.946, -13.059], [-5.586, -7.856, -12.854], [-3.393, -5.308, -12.74], [-0.406, -2.648, -12.425], [-6.236, -3.709, -11.981], [-8.165, -0.362, -11.35], [-2.486, -3.466, -11.206], [-2.202, -9.901, -11.199], [-3.635, -7.42, -11.16], [-0.745, -7.41, -11.076], [-6.251, -3.616, -9.307], [-8.292, -0.04, -8.922], [-4.174, -0.039, -8.885], [-2.119, -3.617, -8.786], [0.019, -7.202, -8.726], [-4.208, -7.183, -8.745], [0.099, -4.74, -8.06], [-6.222, -1.33, -8.054], [-4.306, -4.744, -8.027], [-6.248, -8.472, -8.024], [-2.072, -1.182, -8.018], [-2.111, -8.452, -7.974], [-6.256, -8.427, -5.5], [0.0, -4.816, -5.5], [-2.085, -8.427, -5.5], [-4.17, -4.816, -5.5], [-6.256, -1.204, -5.5], [-2.085, -1.204, -5.5], [-4.17, -7.223, -4.666], [-6.256, -3.612, -4.666], [0.0, -7.223, -4.666], [-2.085, -3.612, -4.666], [-2.085, -10.835, -4.666], [0.0, 0.0, -4.666], [-4.17, -7.223, -2.112], [-6.256, -3.612, -2.112], [0.0, -7.223, -2.112], [-2.085, -3.612, -2.112], [-2.085, -10.835, -2.112], [0.0, 0.0, -2.112], [-6.256, -8.427, -1.277], [0.0, -4.816, -1.277], [-2.085, -8.427, -1.277], [-4.17, -4.816, -1.277], [-6.256, -1.204, -1.277], [-2.085, -1.204, -1.277], [-6.256, -8.427, 1.277], [0.0, -4.816, 1.277], [-2.085, -8.427, 1.277], [-4.17, -4.816, 1.277], [-6.256, -1.204, 1.277], [-2.085, -1.204, 1.277], [-4.17, -7.223, 2.112], [-6.256, -3.612, 2.112], [0.0, -7.223, 2.112], [-2.085, -3.612, 2.112], [-2.085, -10.835, 2.112], [0.0, 0.0, 2.112], [-4.17, -7.223, 4.666], [-6.256, -3.612, 4.666], [0.0, -7.223, 4.666], [-2.085, -3.612, 4.666], [-2.085, -10.835, 4.666], [0.0, 0.0, 4.666], [-6.256, -8.427, 5.5], [0.0, -4.816, 5.5], [-2.085, -8.427, 5.5], [-4.17, -4.816, 5.5], [-6.256, -1.204, 5.5], [-2.085, -1.204, 5.5], [-2.098, -8.47, 8.002], [-6.237, -8.372, 8.028], [-0.081, -4.831, 8.074], [-4.116, -4.789, 8.068], [-2.051, -1.133, 8.088], [-6.282, -1.338, 8.137], [-2.087, -3.502, 8.904], [-4.13, -7.2, 8.764], [-0.033, -7.252, 8.765], [-4.221, -0.052, 8.786], [-6.191, -10.782, 8.827], [-6.28, -3.798, 8.974], [-2.072, -10.232, 11.283], [-6.246, -5.213, 11.33], [-6.239, -9.984, 11.344], [-3.985, -7.437, 11.358], [-0.154, -7.448, 11.358], [-0.179, -2.958, 11.35], [-3.91, -3.035, 11.361], [-6.236, -7.524, 12.687], [0.013, -5.274, 12.884], [-4.145, -5.259, 12.882], [-4.089, -9.729, 12.885], [-0.046, -9.715, 12.898], [-6.258, -3.136, 12.93], [-2.072, -7.491, 13.003], [-0.001, -1.022, 13.064], [-2.038, -3.151, 13.124], [-4.126, -1.114, 13.098], [-2.062, -5.376, 15.116], [-6.236, -5.374, 15.175], [-6.246, -0.985, 15.151], [0.054, -7.499, 15.184], [-4.183, -7.496, 15.194], [-6.228, -9.623, 15.19], [-2.049, -0.965, 15.215], [-2.072, -9.644, 15.229], [0.052, -3.199, 15.309], [-4.177, -3.218, 15.313], [-4.163, -9.687, 17.012], [-4.139, -5.384, 17.021], [-6.243, -7.499, 17.022], [0.031, -9.636, 17.013], [-4.177, -0.997, 16.983], [-6.233, -3.152, 17.048], [0.009, -5.38, 17.011], [-2.058, -7.476, 17.0], [0.046, -0.967, 17.012], [-2.064, -3.201, 16.997], [-6.218, -0.996, 18.834], [-4.148, -7.521, 18.824], [-6.239, -9.669, 18.827], [-2.083, -1.005, 18.808], [-4.145, -3.168, 18.837], [-6.242, -5.342, 18.826], [0.021, -7.504, 18.839], [-2.061, -9.675, 18.833], [0.017, -3.168, 18.83], [-2.056, -5.337, 18.822], [-4.15, -9.674, 21.065], [-4.149, -5.356, 21.012], [-6.242, -7.528, 21.068], [0.021, -9.685, 21.064], [-4.143, -1.008, 21.093], [-6.231, -3.162, 21.045], [0.028, -5.323, 21.068], [-2.05, -7.502, 21.034], [0.009, -0.994, 21.007], [-2.067, -3.168, 21.051], [-4.11, -7.502, 22.845], [-4.152, -3.29, 22.858], [-6.164, -5.353, 22.838], [0.0, -7.527, 22.887], [-2.066, -9.594, 22.865], [-6.36, -0.978, 22.874], [0.022, -3.014, 22.854], [-2.126, -5.373, 22.842], [-6.241, -9.788, 22.916], [-1.949, -1.009, 22.912]]}, "structure_relaxed_in_r2scan": {"lattice_angstrom": [[-8.341, 0.0, 0.0], [2.085, -10.835, 0.0], [3.999, -3.57, 41.714]], "species": ["Hf", "Hf", "Hf", "Hf", "Hf", "Hf", "Hf", "Hf", "Hf", "Hf", "Hf", "Hf", "Hf", "Hf", "Hf", "Hf", "Hf", "Hf", "Hf", "Hf", "S", "S", "S", "S", "S", "S", "S", "S", "Cd", "Cd", "Cd", "Cd", "Cd", "Cd", "S", "S", "S", "S", "S", "S", "Cd", "Cd", "Cd", "Cd", "Cd", "Cd", "S", "S", "S", "S", "S", "S", "Cd", "Cd", "Cd", "Cd", "Cd", "Cd", "S", "S", "S", "S", "S", "S", "Cd", "Cd", "Cd", "Cd", "Cd", "Cd", "S", "S", "S", "S", "S", "S", "Cd", "Cd", "Cd", "Cd", "Cd", "Cd", "S", "S", "S", "S", "S", "S", "Cd", "Cd", "Cd", "Cd", "Cd", "Cd", "S", "S", "S", "S", "S", "S", "Cd", "Cd", "Cd", "Cd", "Cd", "Cd", "S", "S", "S", "S", "S", "S", "S", "Hf", "Hf", "Hf", "Hf", "Hf", "Hf", "Hf", "Hf", "Hf", "Hf", "Hf", "Hf", "Hf", "Hf", "Hf", "Hf", "Hf", "Hf", "Hf", "Hf", "Cu", "Cu", "Cu", "Cu", "Cu", "Cu", "Cu", "Cu", "Cu", "Cu", "Hf", "Hf", "Hf", "Hf", "Hf", "Hf", "Hf", "Hf", "Hf", "Hf", "Hf", "Hf", "Hf", "Hf", "Hf", "Hf", "Hf", "Hf", "Hf", "Hf", "Cu", "Cu", "Cu", "Cu", "Cu", "Cu", "Cu", "Cu", "Cu", "Cu"], "cartesian_positions_angstrom": [[-3.94, -1.723, -16.973], [0.164, -10.422, -17.033], [-3.936, -10.384, -17.017], [-6.132, -8.199, -16.902], [-6.026, -3.949, -17.01], [0.185, -1.801, -17.039], [-1.895, -3.937, -16.901], [0.174, -6.07, -16.969], [-3.936, -6.126, -16.89], [-1.822, -8.272, -16.705], [-6.133, -10.524, -14.97], [-4.009, -3.845, -14.713], [-6.068, -1.776, -14.839], [-4.246, -8.373, -14.616], [-1.94, -5.91, -14.614], [-1.775, -1.873, -14.645], [0.289, -3.825, -14.773], [-1.807, -10.627, -14.493], [0.486, -8.143, -14.264], [-5.975, -5.932, -14.641], [-1.913, -8.261, -13.954], [0.436, -10.448, -13.118], [-4.269, -10.639, -13.174], [0.15, -5.811, -13.155], [-3.876, -1.904, -12.969], [-5.736, -7.619, -12.692], [-3.308, -5.276, -12.495], [-0.328, -2.581, -12.486], [-6.081, -3.833, -12.18], [-8.122, -0.327, -11.342], [-2.228, -3.486, -11.157], [-2.117, -9.936, -11.187], [-3.528, -7.576, -11.248], [0.01, -7.858, -11.27], [-6.198, -3.623, -9.321], [-8.236, -0.002, -8.887], [-4.115, -0.053, -8.804], [-2.047, -3.595, -8.701], [0.065, -7.201, -8.792], [-4.103, -7.173, -8.787], [0.169, -4.755, -8.088], [-6.177, -1.355, -8.071], [-4.254, -4.746, -8.062], [-6.173, -8.4, -8.036], [-1.999, -1.155, -8.015], [-2.03, -8.438, -8.001], [-6.256, -8.427, -5.5], [0.0, -4.816, -5.5], [-2.085, -8.427, -5.5], [-4.17, -4.816, -5.5], [-6.256, -1.204, -5.5], [-2.085, -1.204, -5.5], [-4.17, -7.223, -4.666], [-6.256, -3.612, -4.666], [0.0, -7.223, -4.666], [-2.085, -3.612, -4.666], [-2.085, -10.835, -4.666], [0.0, 0.0, -4.666], [-4.17, -7.223, -2.112], [-6.256, -3.612, -2.112], [0.0, -7.223, -2.112], [-2.085, -3.612, -2.112], [-2.085, -10.835, -2.112], [0.0, 0.0, -2.112], [-6.256, -8.427, -1.277], [0.0, -4.816, -1.277], [-2.085, -8.427, -1.277], [-4.17, -4.816, -1.277], [-6.256, -1.204, -1.277], [-2.085, -1.204, -1.277], [-6.256, -8.427, 1.277], [0.0, -4.816, 1.277], [-2.085, -8.427, 1.277], [-4.17, -4.816, 1.277], [-6.256, -1.204, 1.277], [-2.085, -1.204, 1.277], [-4.17, -7.223, 2.112], [-6.256, -3.612, 2.112], [0.0, -7.223, 2.112], [-2.085, -3.612, 2.112], [-2.085, -10.835, 2.112], [0.0, 0.0, 2.112], [-4.17, -7.223, 4.666], [-6.256, -3.612, 4.666], [0.0, -7.223, 4.666], [-2.085, -3.612, 4.666], [-2.085, -10.835, 4.666], [0.0, 0.0, 4.666], [-6.256, -8.427, 5.5], [0.0, -4.816, 5.5], [-2.085, -8.427, 5.5], [-4.17, -4.816, 5.5], [-6.256, -1.204, 5.5], [-2.085, -1.204, 5.5], [-2.116, -8.474, 7.991], [-6.251, -8.377, 8.013], [-0.132, -4.816, 8.075], [-4.143, -4.769, 8.056], [-2.045, -1.151, 8.056], [-6.296, -1.344, 8.112], [-2.118, -3.48, 9.096], [-4.146, -7.184, 8.771], [-0.049, -7.246, 8.775], [-4.213, -0.079, 8.771], [-6.206, -10.796, 8.865], [-6.322, -3.804, 9.003], [-2.056, -10.254, 11.239], [-6.225, -5.186, 11.431], [-6.212, -9.982, 11.337], [-3.974, -7.42, 11.35], [-0.134, -7.44, 11.359], [-0.156, -2.91, 11.281], [-3.794, -3.046, 11.258], [-6.212, -7.521, 12.713], [-0.011, -5.267, 12.931], [-4.072, -5.203, 12.89], [-4.037, -9.764, 12.879], [-0.059, -9.739, 12.895], [-6.284, -3.103, 12.975], [-2.064, -7.483, 13.011], [0.013, -1.0, 13.109], [-1.976, -3.127, 13.134], [-4.108, -1.16, 13.071], [-2.052, -5.359, 15.166], [-6.219, -5.365, 15.184], [-6.218, -0.991, 15.2], [0.068, -7.507, 15.149], [-4.17, -7.487, 15.149], [-6.202, -9.619, 15.151], [-2.05, -0.953, 15.25], [-2.065, -9.668, 15.207], [0.057, -3.181, 15.286], [-4.153, -3.2, 15.255], [-4.155, -9.641, 17.031], [-4.157, -5.388, 17.026], [-6.223, -7.478, 17.03], [0.054, -9.611, 17.025], [-4.15, -0.998, 17.025], [-6.214, -3.198, 17.054], [0.055, -5.39, 17.02], [-2.053, -7.498, 16.997], [0.043, -0.929, 17.012], [-2.058, -3.168, 17.012], [-6.222, -0.994, 18.882], [-4.137, -7.5, 18.881], [-6.227, -9.662, 18.887], [-2.056, -0.993, 18.881], [-4.136, -3.16, 18.89], [-6.224, -5.33, 18.899], [0.03, -7.494, 18.886], [-2.049, -9.668, 18.882], [0.028, -3.155, 18.886], [-2.055, -5.328, 18.865], [-4.129, -9.671, 21.076], [-4.132, -5.327, 21.083], [-6.221, -7.504, 21.096], [0.023, -9.66, 21.097], [-4.135, -1.0, 21.11], [-6.216, -3.158, 21.078], [0.023, -5.322, 21.081], [-2.056, -7.489, 21.08], [0.024, -0.994, 21.087], [-2.066, -3.161, 21.082], [-4.153, -7.553, 22.91], [-4.146, -3.154, 22.979], [-6.237, -5.352, 22.893], [0.053, -7.496, 22.936], [-2.047, -9.665, 22.935], [-6.285, -0.973, 22.951], [0.028, -3.092, 22.902], [-2.034, -5.299, 22.938], [-6.227, -9.728, 22.947], [-1.996, -0.964, 22.983]]}}], "notes_on_the_results": {"notes": ["in cells 1, 2 and 3 the two interfaces together are rich in the semiconductor's anions, as the search could choose among a face's endings and add atoms; a real contact with fewer to draw on could have another barrier", "the chemical potentials given are in the middle of the range that the two crystals allow; the search could add or remove atoms at those, as if from a reservoir, and the interface energy includes what that gained; had the two crystals been their only source, with pure elements left over, the same cells would give about 0.0 J/m², or less if those elements reacted in turn", "at electron barriers under 0.18 eV the Fermi level is inside r²SCAN's own conduction band, whose electrons may hold the barrier up", "in 1 of its 3 cells the two crystals have mixed, so the interface isn't abrupt: the barrier there is that of the mixed layer found, and not of the contact's own crystal and face, and the interface energy includes the heat of that reaction, as far as this thin cell and short search let it go", "the calculated gap is 0.2 to 0.4 eV narrower than the measured one"]}, "run_times": ["structure search with the learned potential PET-MAD, 3 runs (173 to 196 atoms): 972 to 1,209 s each on 16 vCPUs (AMD EPYC).", "r²SCAN relaxation in our DFT code (196 atoms): 985 s on 60 vCPUs (AMD EPYC).", "r²SCAN single point in our DFT code (196 atoms): 1,040 s on 60 vCPUs (AMD EPYC).", "r²SCAN relaxation in our DFT code, 2 runs (173 to 192 atoms): 717 to 1,261 s each on 16 vCPUs (AMD EPYC).", "r²SCAN single point in our DFT code, 2 runs (173 to 192 atoms): 257 to 525 s each on 60 vCPUs (AMD EPYC)."]}